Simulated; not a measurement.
{"formula": "KNaZnO2", "space_group": "C2/c", "property": "band gap under pressure", "method": {"name": "r²SCAN, from cells of slightly less and more volume with the shape and atoms relaxed, at 0 K", "program": "dft", "known_error": "In our tests of r²SCAN on nine mostly stiff crystals without moments, the gap's dE/d ln V was on average 1.0 eV from the measured one and its dE/dP 7 meV per GPa, though a soft crystal's error per GPa can be many times that."}, "notes": ["The remaining notes are on the crystal's structure and ground state.", "A measured crystal that otherwise matches it is reported with a distortion to a lower symmetry, which the calculated one lacks.", "The gap of an oxide of Zn, Cd, In or tetravalent Sn in r²SCAN is often half the real one."], "values": {"gap_slope_with_pressure_meV_per_GPa": 56.6, "gap_slope_with_log_volume_eV": -3.38, "least_direct_gap_slope_with_log_volume_eV": -3.38, "hydrostatic_bulk_modulus_GPa": 59.6}, "structure": {"cell": {"a": 6.986, "b": 9.611, "c": 5.514, "beta": 126.23}, "sites": [["K", "4e", 0, 0.1254, 0.25], ["Na", "4e", 0, 0.7711, 0.25], ["Zn", "4e", 0, 0.4901, 0.25], ["O", "8f", 0.181, 0.3925, 0.1326]], "relaxed_in": "r²SCAN", "starting_structure": "a measured one from the Crystallography Open Database"}, "ground_state": {"method": "r²SCAN", "program": "dft", "energy_above_hull_meV_per_atom": 0, "band_gap_eV": 2.39, "magnetic_order": "none"}, "notes_on_the_results": {"notes": ["With 2% less and more volume (steps of 0.02 in ln V), and the shape and atoms relaxed, the pressure changes by +1.26 and −1.13 GPa, which is a bulk modulus of 59.6 GPa. Each 1% of volume changes a by 0.09%, b by 0.56% and c by 0.16%, and the angles too.", "The r²SCAN gap changes by +66 meV when squeezed and by −69 meV when stretched, so dE/d ln V is −3.38 eV and dE/dP is 56.6 meV per GPa.", "The gap stays direct, so the least direct gap has nearly the same slope.", "The remaining notes are on the crystal's structure and ground state.", "The crystal's relaxation began in space group P2_1/c with 20 atoms in the primitive cell, and ended within 0.03 Å of the higher symmetry of space group C2/c."]}, "run_times": {"this_property": ["r²SCAN relaxation in a fixed cell, 9 runs (10 atoms, 288 k-points): from 9 s (1 step) to 15 s (5 steps) on 16 vCPUs (AMD EPYC), summing to 1.8 min.", "r²SCAN single point with band energies, 3 runs (10 atoms, 60 k-points, bands at 66 k-points): 9 to 11 s each on 4 vCPUs (Intel Xeon), summing to 31 s.", "Together these used 31 vCPU-minutes."]}}